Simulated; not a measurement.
{"material": "amorphous Zn₇₀Sn₃₀ oxide", "family": "amorphous oxide semiconductors", "design": {"base": "Zn", "second": "Sn", "second_percent": 30, "third": null, "third_percent": 0, "fourth": null, "fourth_percent": 0}, "nominal_atomic_percent": {"O": 56.52, "Sn": 13.04, "Zn": 30.43}, "method": "One cell of this glass, which learned potentials quenched from the melt and DFT then relaxed. One cell's values scatter about the glass's. Springs kept the hot anions from pairing. So fast a quench leaves more disorder than a real glass has, and the composition may really crystallise or unmix. VASP then calculated the cells in r²SCAN+rVV10 at one k-point, without spin. A cell counts as relaxed if no force is over 0.15 eV/Å. A learned potential proposes how the ions follow a strain or a field, and directions in which it slides are pinned. That can leave one cell's modulus a fifth too high. The moduli are Voigt's averages, an upper bound. Neighbours are counted within 1.32 times the cation's usual distance to its three nearest anions, and their means are over the cations. The mean bond length averages each kind of bond's median. The formation energy is from the elements' crystals and molecules, whose runs had their own cutoff and k-meshes, with no correction. The electrons' responses are plain r²SCAN's. The spectrum is of independent electrons on a finer mesh, with the empty bands raised by HSE06's shift. Tauc's line is fitted where α is 30,000 to 200,000 per cm, and no gap is given where it ends well below the cells' lowest transitions. The index is at 633 nm, from ε∞ in a finite field, with that spectrum's dispersion.", "check_against_measurements": {"summary": "Against measurements on dense films and bulk glasses of oxides and oxynitrides, this method's mean error, and its root-mean-square error in a change, were: density 1% low and 5% (45 cases); Young's modulus 18% low and 21% (29 cases); index 1% high and 3% (34 cases); dielectric constant κ 3% low and 37% (76 cases); Tauc gap 13% low and 23% (31 cases, and 1 with no value). Over amorphous materials of all sorts, they were 1% high and 2% for 50 bond lengths, and 1% high and 13% for 53 coordination numbers. No formation energy or thermal conductivity was compared.", "properties": {"density": {"bar": "met", "least_change_taken_as_resolved": "12%"}, "Young's modulus": {"bar": "missed, with an error in a change of 21% (23% among films), against a bar of 11% and 64% for predicting no change", "least_change_taken_as_resolved": "26%"}, "refractive index": {"bar": "missed, with an error in a change of 4.1% among films, against a bar of 3.5% and 19% for predicting no change", "least_change_taken_as_resolved": "7%"}, "dielectric constant κ": {"bar": "missed, with an error in a change of 37% (45% among films), against a bar of 15% and 90% for predicting no change", "least_change_taken_as_resolved": "57%"}, "mean bond length": {"bar": "missed, with an error in a change of 2.7% among films, against a bar of 2% and 22% for predicting no change", "least_change_taken_as_resolved": "4%"}, "mean coordination number": {"bar": "missed, with an error in a change of 13% (15% among films), against a bar of 10% and 69% for predicting no change", "least_change_taken_as_resolved": "17%"}}}, "atoms_in_the_cell": {"O": 56, "Sn": 13, "Zn": 30}, "density_g_per_cm3": 6.091, "youngs_modulus_gpa": 115.126, "mean_coordination": 4.791, "mean_bond_length_angstrom": 2.027, "formation_energy_ev_per_atom": -1.681, "bulk_modulus_gpa": 120.926, "shear_modulus_gpa": 42.915, "failures": [], "structure_from_the_learned_potential": {"cubic_cell_side_angstrom": 10.64, "positions_angstrom": {"O": [[2.469, 6.091, 10.548], [10.003, 9.8, 3.773], [3.801, 9.985, 3.082], [9.665, 7.567, 6.936], [8.721, 2.692, 8.288], [0.465, 7.038, 1.552], [4.762, 4.866, 4.813], [4.984, 10.294, 6.162], [9.298, 6.674, 4.311], [3.113, 6.446, 2.947], [10.549, 0.733, 0.769], [7.513, 4.321, 5.503], [0.926, 2.056, 6.249], [6.262, 2.179, 7.493], [8.953, 3.054, 0.604], [5.187, 10.615, 9.951], [5.506, 4.83, 7.757], [3.136, 0.626, 8.501], [9.009, 1.656, 5.467], [8.478, 1.378, 2.72], [2.592, 5.533, 6.955], [3.81, 2.853, 6.71], [4.162, 7.661, 5.047], [1.008, 1.637, 3.349], [1.28, 3.7, 1.431], [5.891, 0.815, 2.179], [8.44, 6.239, 0.828], [0.172, 5.92, 9.178], [3.649, 1.907, 4.078], [6.975, 3.639, 2.485], [2.315, 9.042, 0.068], [1.246, 6.962, 5.283], [3.418, 3.511, 9.697], [6.644, 9.608, 4.288], [0.383, 9.848, 6.178], [1.886, 4.353, 4.254], [8.077, 10.049, 7.633], [4.899, 8.318, 1.107], [4.441, 7.937, 8.477], [9.567, 3.912, 3.321], [6.257, 2.046, 4.812], [10.204, 4.995, 6.383], [6.37, 6.548, 2.811], [7.926, 5.614, 8.187], [9.867, 8.54, 9.864], [8.046, 0.605, 10.431], [6.114, 2.882, 10.352], [8.164, 8.743, 1.787], [10.586, 0.414, 8.669], [0.651, 2.923, 9.024], [6.839, 7.4, 6.178], [1.317, 8.195, 8.247], [5.637, 5.97, 10.465], [4.066, 3.965, 1.941], [3.116, 1.233, 0.987], [7.164, 8.02, 9.693]], "Sn": [[9.722, 1.83, 9.823], [5.627, 3.605, 6.102], [1.015, 7.519, 10.284], [8.014, 2.836, 4.122], [8.369, 6.075, 6.218], [10.12, 9.302, 7.917], [0.826, 6.453, 7.268], [2.716, 2.593, 2.442], [3.03, 5.956, 4.911], [6.706, 7.379, 0.972], [0.088, 0.712, 4.885], [7.166, 1.971, 1.162], [5.11, 0.444, 4.118]], "Zn": [[0.058, 5.117, 4.397], [1.607, 4.204, 10.127], [9.25, 9.831, 0.6], [2.463, 2.847, 5.356], [4.214, 1.737, 9.96], [4.795, 4.306, 0.209], [3.6, 9.546, 9.243], [9.395, 7.27, 2.395], [6.051, 7.549, 4.377], [7.014, 3.741, 8.741], [4.237, 8.513, 6.7], [10.278, 3.298, 7.259], [1.832, 5.593, 1.86], [6.93, 9.398, 6.223], [4.605, 1.128, 7.359], [10.502, 8.278, 4.882], [6.9, 9.92, 9.398], [3.728, 8.169, 2.866], [8.55, 4.642, 1.761], [1.649, 0.063, 0.663], [8.157, 10.119, 3.219], [7.939, 1.317, 7.1], [4.633, 10.308, 1.225], [3.62, 4.375, 8.045], [4.049, 7.157, 10.373], [1.527, 1.374, 7.986], [5.41, 4.851, 2.965], [6.112, 6.646, 8.468], [8.872, 6.618, 9.554], [10.334, 2.393, 2.089]]}}, "structure_relaxed_by_dft": {"cubic_cell_side_angstrom": 10.626, "positions_angstrom": {"O": [[2.469, 6.08, 10.532], [9.994, 9.785, 3.753], [3.796, 9.964, 3.082], [9.652, 7.553, 6.936], [8.705, 2.687, 8.277], [0.47, 7.025, 1.553], [4.759, 4.863, 4.808], [4.97, 10.275, 6.159], [9.27, 6.668, 4.312], [3.122, 6.423, 2.931], [10.535, 0.738, 0.769], [7.5, 4.316, 5.5], [0.913, 2.049, 6.238], [6.251, 2.171, 7.485], [8.933, 3.055, 0.598], [5.187, 10.607, 9.936], [5.494, 4.832, 7.743], [3.127, 0.63, 8.504], [8.988, 1.647, 5.447], [8.469, 1.379, 2.716], [2.589, 5.526, 6.941], [3.8, 2.853, 6.707], [4.148, 7.648, 5.039], [1.013, 1.62, 3.339], [1.274, 3.686, 1.428], [5.889, 0.804, 2.185], [8.436, 6.24, 0.824], [0.18, 5.908, 9.164], [3.64, 1.891, 4.087], [6.964, 3.638, 2.477], [2.31, 9.029, 0.078], [1.238, 6.943, 5.264], [3.41, 3.511, 9.694], [6.637, 9.593, 4.294], [0.383, 9.827, 6.162], [1.89, 4.342, 4.235], [8.073, 10.033, 7.614], [4.895, 8.306, 1.098], [4.428, 7.931, 8.468], [9.554, 3.91, 3.318], [6.242, 2.054, 4.8], [10.195, 4.986, 6.371], [6.366, 6.544, 2.805], [7.924, 5.594, 8.173], [9.866, 8.533, 9.854], [8.036, 0.607, 10.414], [6.098, 2.874, 10.336], [8.143, 8.737, 1.783], [10.572, 0.418, 8.647], [0.648, 2.923, 9.009], [6.818, 7.381, 6.186], [1.33, 8.183, 8.23], [5.646, 5.959, 10.453], [4.063, 3.943, 1.943], [3.127, 1.23, 0.991], [7.159, 8.01, 9.67]], "Sn": [[9.709, 1.829, 9.81], [5.616, 3.6, 6.1], [1.018, 7.508, 10.272], [7.997, 2.842, 4.114], [8.36, 6.066, 6.208], [10.112, 9.29, 7.904], [0.827, 6.443, 7.256], [2.71, 2.584, 2.451], [3.028, 5.946, 4.897], [6.702, 7.37, 0.967], [0.083, 0.709, 4.876], [7.152, 1.968, 1.16], [5.104, 0.441, 4.119]], "Zn": [[0.062, 5.107, 4.384], [1.596, 4.204, 10.11], [9.24, 9.819, 0.601], [2.45, 2.845, 5.361], [4.219, 1.746, 9.952], [4.788, 4.307, 0.215], [3.596, 9.54, 9.244], [9.385, 7.268, 2.397], [6.038, 7.54, 4.373], [7.003, 3.741, 8.738], [4.193, 8.5, 6.691], [10.256, 3.294, 7.247], [1.832, 5.569, 1.856], [6.907, 9.377, 6.228], [4.591, 1.124, 7.358], [10.496, 8.271, 4.863], [6.895, 9.91, 9.38], [3.723, 8.15, 2.841], [8.541, 4.64, 1.746], [1.651, 0.065, 0.689], [8.137, 10.111, 3.212], [7.928, 1.314, 7.093], [4.63, 10.288, 1.224], [3.611, 4.374, 8.044], [4.052, 7.138, 10.346], [1.53, 1.388, 7.982], [5.399, 4.853, 2.959], [6.117, 6.648, 8.434], [8.861, 6.609, 9.538], [10.319, 2.395, 2.089]]}}, "run_times": ["melt and quench on the learned potential PET-MAD-S 1.6 (with VASP's single points, to correct its pressure), 6 runs (99 to 101 atoms): 2,517 to 8,057 s each on 16 vCPUs (AMD EPYC).", "r²SCAN+rVV10 relaxation in VASP, 6 runs (99 to 101 atoms): 847 to 6,438 s each on 16 vCPUs (AMD EPYC).", "r²SCAN response to a field in VASP, 4 runs (99 to 101 atoms): 1,901 to 3,697 s each on 16 vCPUs (AMD EPYC).", "r²SCAN+rVV10 force constants in VASP, 4 runs (99 to 101 atoms): 1,243 to 2,046 s each on 16 vCPUs (AMD EPYC, Intel Xeon).", "r²SCAN+rVV10 elastic constants in VASP, 6 runs (99 to 101 atoms): 2,289 to 9,605 s each on 16 vCPUs (AMD EPYC).", "HSE06 levels in VASP, 4 runs (99 to 101 atoms): 257 to 500 s each on 16 vCPUs (AMD EPYC, Intel Xeon).", "r²SCAN optical spectrum in VASP, 4 runs (99 to 101 atoms): 1,587 to 2,699 s each on 16 vCPUs (AMD EPYC, Intel Xeon)."]}